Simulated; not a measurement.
{"formula": "Bi2MgPtO6", "space_group": "P2_1/c", "property": "lattice thermal conductivity", "of": {"temperature_K": 600}, "method": {"name": "the phonons' Boltzmann equation with three-phonon, four-phonon and isotope scattering, and wave-like tunnelling between branches, on forces from r²SCAN", "program": "The DFT code, phono3py 4.13 and FourPhonon 1.3, with our own scripts for the force constants", "known_error": "In our test of r²SCAN near 300 K on 7 crystals with such strongly damped phonons, it was typically a factor of 1.4 from the measured value, and mostly too low."}, "notes": ["The crystal is taken as perfectly ordered, and any mixing of its elements on one kind of site, as in a solid solution, would usually lower the conductivity, and greatly if their masses differ widely.", "The conductivity is a mean over directions, for the perfect lattice as it is at 0 K, whether or not that survives to this temperature.", "The force constants were fitted to the forces in 70 randomly displaced supercells, with Born charges found by perturbation theory with r²SCAN.", "The strongest bonds set the cubic forces' share, which says little of a loosely held atom.", "The carriers' medians are weighted by the heat that each mode carries, and that of the free path needn't be the product of the other two. These medians follow whichever modes still carry the heat, so more scattering can raise them.", "Branches are counted from the lowest at each wavevector.", "The phonons' mesh has 315 wavevectors, and a listed mode's share of the heat is that of all its equivalent wavevectors together. The modes nearest Γ also stand for the longer waves that the mesh misses, so their shares, and those of the lowest frequencies, depend on the mesh.", "Tunnelling between branches is in the conductivity, and is left out of the shares of the heat and of the medians.", "Wavevectors q are in the reciprocal axes of the conventional cell.", "The vibrations are calculated without spin–orbit coupling, which can shift them with such heavy atoms.", "The remaining notes are on the crystal's structure and ground state.", "In our tests on compounds of Rh, Ir, Pd, Pt or Au with oxygen or a halogen, the gap in r²SCAN was typically 30 to 50% narrower than HSE06's, which may itself be too wide.", "With spin–orbit coupling a gap in r²SCAN is usually too narrow, so it needn't be nearer the real one than the gap without."], "caution": "Some of these results are doubtful; see the notes after them.", "values": {"conductivity_W_per_m_K": 2.3, "conductivity_by_axis_W_per_m_K": {"a": 2.7, "b": 1.9, "c": 2.4}, "principal_conductivities_W_per_m_K": [1.9, 2.2, 2.7], "isotopically_pure_conductivity_W_per_m_K": 2.3, "conductivity_in_100_nm_grains_W_per_m_K": 1.9, "conductivity_by_axis_within_one_100_nm_grain_W_per_m_K": {"a": 2.3, "b": 1.6, "c": 2.0}, "frequency_below_which_heat_is_carried_in_100_nm_grains_cm-1": {"50%": 49, "90%": 239}, "percent_of_heat_by_the_lowest_three_branches_in_100_nm_grains": 70, "lattice_thermal_diffusivity_mm2_per_s": 0.73, "isochoric_heat_capacity_MJ_per_m3_K": 3.1, "heat_carriers": {"median_free_path_nm": 19, "median_speed_km_per_s": 2.3, "median_lifetime_ps": 7.9, "percent_of_heat_capacity_that_carries_half_the_heat": 0.58}, "frequency_below_which_heat_is_carried_cm-1": {"50%": 42, "90%": 152}, "percent_of_heat_by_frequency_cm-1": {"0 to 50": 62, "50 to 100": 23, "100 to 150": 5, "150 to 200": 1, "200 to 250": 1, "250 to 300": 1, "300 to 350": 2, "over 350": 4}, "percent_of_heat_by_branch": {"1": 30, "2": 33, "3": 13, "4": 3, "5": 2, "6": 1, "7 to 60": 18}, "modes_that_carry_the_most_heat": [{"branch": 1, "at": "q = (0, 0, 1/5)", "equivalent_wavevectors": 2, "frequency_cm-1": 22, "speed_km_per_s": 2.6, "lifetime_ps": 46, "percent_of_heat": 3.6}, {"branch": 2, "at": "q = (1/9, 0, 0)", "equivalent_wavevectors": 2, "frequency_cm-1": 21, "speed_km_per_s": 2.7, "lifetime_ps": 35, "percent_of_heat": 2.8}, {"branch": 2, "at": "q = (0, 0, 1/5)", "equivalent_wavevectors": 2, "frequency_cm-1": 23, "speed_km_per_s": 2.7, "lifetime_ps": 33, "percent_of_heat": 2.6}, {"branch": 1, "at": "q = (1/9, 1/7, 0)", "equivalent_wavevectors": 4, "frequency_cm-1": 26, "speed_km_per_s": 2.2, "lifetime_ps": 26, "percent_of_heat": 2.5}, {"branch": 2, "at": "q = (1/9, 1/7, 0)", "equivalent_wavevectors": 4, "frequency_cm-1": 29, "speed_km_per_s": 2.5, "lifetime_ps": 19, "percent_of_heat": 2.4}, {"branch": 2, "at": "q = (1/9, 1/7, −1/5)", "equivalent_wavevectors": 4, "frequency_cm-1": 29, "speed_km_per_s": 2.5, "lifetime_ps": 20, "percent_of_heat": 2.3}, {"branch": 1, "at": "q = (1/9, 1/7, −1/5)", "equivalent_wavevectors": 4, "frequency_cm-1": 25, "speed_km_per_s": 2.3, "lifetime_ps": 22, "percent_of_heat": 2.3}, {"branch": 3, "at": "q = (1/9, 0, −1/5)", "equivalent_wavevectors": 2, "frequency_cm-1": 36, "speed_km_per_s": 4.5, "lifetime_ps": 10, "percent_of_heat": 2.2}], "heat_capacity_weighted_anharmonic_linewidth_percent_of_frequency": 6.4, "cubic_forces_at_classical_thermal_displacements_percent_of_harmonic": 20, "four_phonon_percent_of_heat_carrying_phonons_scattering": 9, "tunnelling_percent_of_conductivity": 26}, "structure": {"cell": {"a": 5.541, "b": 5.76, "c": 9.509, "beta": 123.99}, "sites": [["Bi", "4e", 0.2332, 0.0658, 0.7281], ["Mg", "2a", 0, 0, 0], ["Pt", "2d", 0.5, 0, 0.5], ["O", "4e", 0.1632, 0.0387, 0.2563], ["O", "4e", 0.2076, 0.6806, 0.0215], ["O", "4e", 0.3447, 0.2259, 0.0615]], "relaxed_in": "r²SCAN", "starting_structure": "a calculated one from the Alexandria database"}, "ground_state": {"method": "r²SCAN", "program": "dft", "energy_above_hull_meV_per_atom": 20, "magnetic_order": "none"}, "notes_on_the_results": {"notes": ["The direction of the lowest principal value lies along b.", "The conductivity would be 7% higher without four-phonon scattering, and unchanged in the relaxation-time approximation.", "Our own correction for the longest sound waves, which phono3py's mesh samples poorly, gives 13% of the conductivity.", "The grains' walls are taken to scatter every phonon. The conductivity in grains includes 0.59 W/(m K) of tunnelling, which was calculated again with the walls' scattering added to the modes' widths. The values by axis within one grain include tunnelling.", "Tunnelling isn't calculated again for the mean values without four-phonon scattering and with one isotope of each element, but is held at 0.59 W/(m K).", "By the fitted force constants, the lowest optical mode at Γ is 67 cm⁻¹, with 95% of its kinetic energy on Bi; and the lowest mode of the waves that double the cell, at q = (0, 0, 1/2), is 51 cm⁻¹, moving the atoms mostly along a, with 70% of its kinetic energy on Bi and 19% on Pt. A mode can be low because its atoms are heavy, so these shares needn't show which atom is held most loosely.", "At 600 K its phonons are strongly damped. Heat then also shifts their frequencies, which is left out, and can change the value by a third or more.", "A separate calculation of its harmonic spectrum, by frozen waves, found no imaginary mode at its own wavevectors."]}, "run_times": {"this_property": ["Drawing of randomly displaced supercells: 3 s on 4 vCPUs (AMD EPYC).", "r²SCAN single point, 74 runs: from 6 s (60 atoms, 2×2×2 k-mesh) to 84 s (80 atoms, 2×2×2 k-mesh) on 16 vCPUs, summing to 29 min.", "r²SCAN DFPT permittivity and Born charges with their ground state (20 atoms, 60 k-points, further k-points of its own for the field's response): 19 s on 16 vCPUs (AMD EPYC).", "phono3py and FourPhonon, phonon Boltzmann transport with three-phonon scattering and randomly sampled four-phonon processes, after a fit of force constants to given forces (20 atoms, 315 three-phonon q-points): 8.5 min on 16 vCPUs (AMD EPYC).", "Together these used 10 vCPU-hours."]}}